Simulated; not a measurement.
{"formula": "Tl6TeO12", "space_group": "R-3", "property": "Seebeck coefficient against doping and temperature", "of": {"carriers": "holes"}, "method": {"name": "Boltzmann equation at a constant relaxation time, on HSE06's bands with spin–orbit coupling", "program": "The DFT code and BoltzTraP2 26.3.1", "known_error": "In our tests on five undoped semimetals at 300 K, it had the wrong sign in two, and missed the measured coefficients by 8 to 79 μV/K, while it gave another, Fe₂VAl, a false gap of about 1 eV. In later tests with the DFT code on ScAs and WSi₂, whose bands overlap by over 1 eV, it had the right signs, and missed their small coefficients by up to 7 μV/K. In our tests on 16 doped crystals with gaps under 1 eV in r²SCAN, it missed 66 measured coefficients by 20 μV/K in the median, and nine in ten by under 70. Our tests had bands that were fitted to HSE06's levels at fewer k-points."}, "notes": ["Each mass is that of one parabolic band with as many holes and the same conductivity or Seebeck coefficient. Those are of the holes alone, and count the undoped crystal's own among them.", "The values without an axis are for grains of all orientations side by side.", "While one sign of carrier conducts, the coefficient depends on how the relaxation time changes with energy, and not on its length. The second set of values has scattering in proportion to the density of states, which in doped crystals missed measurements by more, nearly always falling short, and sometimes had the wrong sign.", "Doping only moves the Fermi level in the static crystal's bands, which is crude at 10²¹ per cm³. Phonon drag and polarons are left out, and whether the crystal can be so doped or so heated isn't calculated."], "caution": "Some of these results are doubtful; see the notes after them.", "structure": {"cell": {"a": 9.711, "c": 9.519}, "sites": [["Tl", "18f", 0.0445, 0.2581, 0.6509], ["Te", "3a", 0, 0, 0], ["O", "18f", 0.0226, 0.2244, 0.399], ["O", "18f", 0.0387, 0.1833, 0.8885]], "relaxed_in": "r²SCAN", "starting_structure": "a measured one from the Crystallography Open Database"}, "values": {"net_doping_per_cm3": [1e+18, 1e+19, 1e+20, 1e+21], "seebeck_coefficient_microvolt_per_K": {"300 K": [741, 543, 345, 152], "600 K": [688, 606, 409, 212], "900 K": [-409, 134, 440, 251]}, "seebeck_coefficient_with_scattering_by_density_of_states_microvolt_per_K": {"300 K": [675, 477, 283, 110], "600 K": [-810, 227, 364, 175], "900 K": [-395, -552, -402, 194]}, "seebeck_coefficient_by_axis_microvolt_per_K": {"a": {"300 K": [736, 538, 340, 148], "600 K": [681, 605, 408, 212], "900 K": [-412, 116, 440, 252]}, "c": {"300 K": [752, 553, 355, 158], "600 K": [702, 607, 410, 212], "900 K": [-403, 170, 440, 250]}}, "conductivity_over_relaxation_time_1e18_per_ohm_m_s": {"300 K": [0.0044, 0.044, 0.44, 3.9], "600 K": [0.0029, 0.027, 0.27, 2.5], "900 K": [0.089, 0.032, 0.19, 1.8]}, "conductivity_over_relaxation_time_by_axis_1e18_per_ohm_m_s": {"a": {"300 K": [0.0044, 0.044, 0.43, 3.7], "600 K": [0.0029, 0.027, 0.26, 2.4], "900 K": [0.092, 0.032, 0.18, 1.7]}, "c": {"300 K": [0.0045, 0.045, 0.44, 4.2], "600 K": [0.0031, 0.029, 0.29, 2.7], "900 K": [0.084, 0.033, 0.2, 1.9]}}, "undoped_seebeck_coefficient_microvolt_per_K": {"600 K": -602, "900 K": -390}, "undoped_seebeck_coefficient_with_scattering_by_density_of_states_microvolt_per_K": {"600 K": -577, "900 K": -350}, "undoped_seebeck_coefficient_by_axis_microvolt_per_K": {"a": {"600 K": -604, "900 K": -391}, "c": {"600 K": -598, "900 K": -387}}, "undoped_conductivity_over_relaxation_time_1e18_per_ohm_m_s": {"600 K": 0.0061, "900 K": 0.15}, "undoped_conductivity_over_relaxation_time_by_axis_1e18_per_ohm_m_s": {"a": {"600 K": 0.0062, "900 K": 0.15}, "c": {"600 K": 0.0057, "900 K": 0.14}}, "undoped_carriers_of_each_sign_per_cm3": {"600 K": 3.3e+16, "900 K": 8.7e+17}, "fermi_level_below_the_valence_band_top_eV": {"300 K": [-0.16, -0.1, -0.04, 0.03], "600 K": [-0.39, -0.27, -0.15, -0.02], "900 K": [-0.6, -0.45, -0.27, -0.09]}, "conductivity_mass_in_electron_masses": {"300 K": [6.4, 6.4, 6.5, 7.3], "600 K": [10, 10, 10, 11], "900 K": [15, 15, 15, 16]}, "seebeck_mass_in_electron_masses": {"300 K": [6.8, 6.8, 6.8, 6.2], "600 K": [5.6, 5.6, 5.6, 5.3], "900 K": [5.1, 5.1, 5.1, 4.9]}, "highest_power_factor_over_relaxation_time_1e10_W_per_m_K2_s": {"300 K": 9.2, "600 K": 11, "900 K": 11}, "doping_at_that_power_factor_per_cm3": {"300 K": 7e+20, "600 K": 1e+21, "900 K": 1e+21}, "seebeck_coefficient_at_that_power_factor_microvolt_per_K": {"300 K": 180, "600 K": 212, "900 K": 251}, "gap_of_these_bands_eV": 0.81}, "ground_state": {"method": "r²SCAN", "program": "dft", "energy_above_hull_meV_per_atom": 0, "magnetic_order": "none"}, "notes_on_the_results": {"notes": ["The holes are so heavy that they may hop rather than move in bands, which the calculation assumes.", "HSE06's levels were calculated at every k-point. A rough fit to them, from r²SCAN's bands, served only to choose the first of those k-points.", "The bands have a gap of 0.81 eV, against a gap of 0.08 eV in r²SCAN with spin–orbit coupling.", "Within 0.3 eV of their top, the valence bands have maxima at Γ (one valley), at Γ (one valley, 0.07 eV lower) and at Γ (one valley, 0.11 eV lower).", "The sums count the calculated bands' states within 1.2 eV of the band edges, with BoltzTraP2's limit on the Fermi function's argument (fd._FD_XMAX) set to 60. For the second set, our script finds the mean squared velocity at each energy in bins of 0.005 meV, on up to eight randomly shifted k-meshes.", "BoltzTraP2 interpolated the bands from 76 k-points that symmetry leaves distinct, and misses further points near the edges by about 3 meV. As a check, the sums were repeated with those further points in the interpolation, with other random shifts. That changes the given tables of Seebeck coefficients and conductivities by 6% or less, with a coefficient's size taken as at least 86 μV/K and at most 500.", "The undoped crystal's own electrons and holes change the coefficient by 10 μV/K or more up to 10¹⁸ per cm³ at 600 K and up to 10¹⁹ at 900 K, and the second set's often at heavier doping and lower temperature too. Those values, of which some even have their sign reversed, hang on the gap, and on giving electrons and holes the same relaxation time.", "The undoped values hang on the gap, and the coefficient above all on the assumption that electrons and holes have the same relaxation time. At 600 K they hold only for a perfect crystal, since a real one's defects can outnumber so few carriers. At 300 K so few carriers cross the gap that they aren't given.", "The highest power factor is sought among the dopings of 10¹⁷ to 10²¹ per cm³ that give the coefficient the carriers' own sign, and leave the Fermi level within 0.5 eV of the gap. At 600 and 900 K it is still rising at one of those limits.", "The remaining notes are on the crystal's structure and ground state.", "In r²SCAN, a gap as narrow as this crystal's is often half the real one, or less."]}, "run_times": {"this_property": ["r²SCAN+SOC single point with band energies, 7 runs (19 atoms, 250 k-points): from 22 s (bands at 6 k-points) to 48 s (bands at 31 k-points) on 16 vCPUs (AMD EPYC), summing to 3.8 min.", "Gaussian-process model of a hybrid's correction to the bands, 4 runs: 1 to 3 s each on 4 vCPUs (AMD EPYC), summing to 8 s.", "HSE06+SOC single point with band energies, 6 runs (19 atoms, 3×3×3 k-mesh, light settings): from 82 s (bands at 6 k-points) to 1.7 min (bands at 9 k-points) on 32 vCPUs (AMD EPYC), summing to 8.8 min.", "HSE06+SOC single point with band energies, 4 runs (19 atoms, 3×3×3 k-mesh, light settings): from 3.2 min (bands at 3 k-points) to 8.8 min (bands at 37 k-points) on 32 vCPUs (Intel Xeon), summing to 28 min.", "BoltzTraP2, band interpolation and Boltzmann transport, 2 runs (19 atoms, 14 bands): 28 s (76 irreducible k-points) and 31 s (100 irreducible k-points) on 4 vCPUs (Intel Xeon).", "BoltzTraP2, band interpolation and search for valleys (19 atoms, 14 bands, 76 irreducible k-points): 9 s on 4 vCPUs (Intel Xeon).", "Together these used 21 vCPU-hours."]}}